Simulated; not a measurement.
{"formula": "K3BiSe3", "space_group": "P2_13", "property": "Bader charges", "method": {"name": "r²SCAN+rVV10, with Bader's analysis of the density", "program": "our DFT code", "known_error": "In our tests on over 100 crystals, our DFT code's and VASP's mean charges of an element differed by 0.01 e in the median, and by about 0.3 e at most, in perchlorates, where our DFT code's match a calculation with all the electrons."}, "notes": ["A Bader charge is not an oxidation state: in a salt it's usually smaller, and in an alloy it also counts how the atoms share the space.", "Our own script averages the atoms' charges, and gives any maximum of the density on a bond between two like atoms of a non-metal or metalloid to those atoms.", "The values leave out spin–orbit coupling.", "The remaining notes are on the crystal's structure and ground state.", "Without spin–orbit coupling, the gap in r²SCAN+rVV10 of a compound of Pb, Bi or Po can be far wider than the real one, as it is in PbTe and Bi₂Te₃.", "With spin–orbit coupling a gap in r²SCAN+rVV10 is usually too narrow, so it needn't be nearer the real one than the gap without."], "caution": "The crystal's structure or ground state is in some doubt; see the notes after the results.", "values": {"mean_charges_e": {"K": 0.8, "Bi": 0.88, "Se": -1.09}, "mean_basin_volumes_Å3": {"K": 21.8, "Bi": 32.7, "Se": 43.0}}, "structure": {"cell": {"a": 9.685}, "sites": [["K", "4a", 0.0715, 0.0715, 0.0715], ["K", "4a", 0.3155, 0.3155, 0.3155], ["K", "4a", 0.8243, 0.8243, 0.8243], ["Bi", "4a", 0.538, 0.538, 0.538], ["Se", "12b", 0.0006, 0.2253, 0.3859]], "relaxed_in": "r²SCAN+rVV10", "starting_structure": "a measured one from the Crystallography Open Database"}, "ground_state": {"method": "r²SCAN+rVV10", "program": "our DFT code", "energy_above_hull_meV_per_atom": 0, "magnetic_order": "none"}, "notes_on_the_results": {"notes": ["The remaining notes are on the crystal's structure and ground state.", "The ground state's band edges weren't searched for again with spin–orbit coupling, so its gap with that may be too wide."]}, "run_times": {"this_property": ["Our DFT code, r²SCAN+rVV10 single point with Bader charges (28 atoms, 54 k-points): 28 s on 16 vCPUs (AMD EPYC)."]}}